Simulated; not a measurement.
{"formula": "Fr3Be2F8", "space_group": "R-3m", "property": "relaxed structure and formation energy", "method": {"name": "r²SCAN", "program": "dft", "known_error": "On oxides and halides in our tests, it missed measured formation enthalpies by 0.07 eV per atom and volumes by 1% on average."}, "notes": ["A learned potential took the relaxation's first steps, and DFT finished it. No distortion of lower symmetry was looked for, except any that an order of spins or orbitals brings, so the crystal may be unstable against one.", "The values with spin–orbit coupling rest on a further run, with no atom moved and the spins started along c. All the others leave it out.", "The hull is built from a list of measured and predicted phases of these elements, in the same method. Most of those were relaxed by a learned potential and then loosely by DFT, which in a few left the potential's cell as it was.", "The states at the Fermi level are averaged over about 0.1 eV.", "A label such as Fr1 counts that element's sites, in the structure's order.", "The formation energy is relative to bcc Fr (a calculated form, as the solid has never been made), hcp Be and F₂ molecules.", "Our list of phases has no other structure of this formula, so none was compared.", "Nearly all the compounds of Fr from which the hull is built are copies of like elements' compounds, so a missing competing phase is likelier than usual.", "Francium has no stable isotope, so this crystal is radioactive.", "Without a U, r²SCAN can turn an insulating oxide or halide with moments into a metal.", "r²SCAN can give a metal moments that are too large, or that the real one lacks, and can choose the wrong order."], "caution": "Some of these results are doubtful; see the notes after them.", "structure": {"cell": {"a": 6.14, "c": 23.032}, "sites": [["Fr", "3a", 0, 0, 0], ["Fr", "6c", 0, 0, 0.2093], ["Be", "6c", 0, 0, 0.4103], ["F", "6c", 0, 0, 0.3433], ["F", "18h", 0.1382, 0.8618, 0.5679]], "relaxed_in": "r²SCAN", "before_relaxation": {"source": "a guess, made by putting other elements into another crystal's structure, with its cell estimated from like compounds, by learned potentials and a fit to DFT's volumes", "space_group": "R-3m", "cell": {"a": 6.071, "c": 23.089}, "sites": [["Fr", "3a", 0, 0, 0], ["Fr", "6c", 0, 0, 0.2095], ["Be", "6c", 0, 0, 0.4088], ["F", "6c", 0, 0, 0.3407], ["F", "18h", 0.1417, 0.8583, 0.5681]]}}, "values": {"formation_energy_eV_per_atom": -2.999, "energy_above_hull_meV_per_atom": 46, "band_gap_eV": 0.0, "states_at_fermi_level_per_eV_per_atom": 0.82, "unenhanced_sommerfeld_coefficient_mJ_per_K2_per_mol_of_atoms": 1.92, "density_g_per_cm3": 5.56, "volume_Å3_per_atom": 19.28, "magnetic_order": "ferromagnetic", "kind_of_order_is_decided_in_this_method": false, "net_moment_μB_per_formula_unit": 1.0, "formation_energy_with_spin_orbit_eV_per_atom": -3.006, "band_gap_with_spin_orbit_eV": 0.0, "states_at_fermi_level_with_spin_orbit_per_eV_per_atom": 0.66, "dimensions_of_bonding": 3, "is_polar": false, "nearest_neighbours_Å": {"Be–F": 1.54, "Fr–F": 3.08}, "neighbours": {"Fr1": "12 F (6 at 3.08 and 6 at 3.55 Å)", "Fr2": "10 F (1 at 3.09, 6 at 3.14 and 3 at 3.28 Å)", "Be": "4 F (1 at 1.54 and 3 at 1.55 Å) [BeF₄ tetrahedron]", "F1": "1 Be at 1.54 Å and 4 Fr (1 at 3.09 and 3 at 3.55 Å)", "F2": "1 Be at 1.55 Å and 4 Fr (1 at 3.08, 2 at 3.14 and 1 at 3.28 Å)"}, "shortest_distances_of_other_pairs_Å": {"Fr–Be": 3.71}, "lowest_mixture_of_other_formulas": [{"formula": "Fr2BeF4", "space_group": "Pnma", "share_of_atoms": 0.718, "formation_energy_eV_per_atom": -3.257, "structure_is_by_analogy": true}, {"formula": "FrBe2F5", "space_group": "P4_132", "share_of_atoms": 0.205, "formation_energy_eV_per_atom": -3.427, "structure_is_by_analogy": true}, {"formula": "F2", "space_group": "C2/c", "share_of_atoms": 0.077, "formation_energy_eV_per_atom": -0.048, "structure_is_from": "the Materials Project"}], "energy_above_that_mixture_meV_per_atom": 46}, "notes_on_the_results": {"notes": ["The relaxed crystal is itself among the listed phases, one built by analogy with a form of Cs₃Be₂F₈.", "The magnetic order is undecided, since a rougher run with opposed spins, which are slight within the atomic spheres, ended near or below parallel spins and wasn't followed up.", "Spin–orbit coupling's change in the states at the Fermi level is so large that it may come from a sharp peak in the density of states, and is then unreliable."]}, "run_times": {"relaxation_and_ground_state": ["The learned potential PET-MAD, first guess at the structure, which DFT may not use (13 atoms): 13 s on 4 vCPUs (AMD EPYC).", "r²SCAN single point, 8 runs (13 atoms): from 15 s (128 k-points, light settings) to 93 s (128 k-points, spin-polarised, light settings) on 4 vCPUs (Intel Xeon), summing to 6.7 min.", "r²SCAN single point, 4 runs (spin-polarised): from 17 s (26 atoms, 64 k-points, light settings) to 2.4 min (13 atoms, 128 k-points, light settings) on 16 vCPUs (Intel Xeon), summing to 4.0 min.", "r²SCAN relaxation (13 atoms, 196 k-points, spin-polarised, 10 steps): 1.9 min on 16 vCPUs (Intel Xeon).", "r²SCAN single point with band energies, 2 runs (13 atoms, 432 k-points, spin-polarised): 59 s (bands at 40 k-points) and 80 s (bands at 111 k-points) on 16 vCPUs (Intel Xeon).", "r²SCAN single point with density of states (13 atoms, 108 k-points, 864-point k-mesh for the density of states, spin-polarised): 27 s on 16 vCPUs (Intel Xeon).", "r²SCAN+SOC single point with density of states (13 atoms, 108 k-points, 864-point k-mesh for the density of states): 5.5 min on 16 vCPUs (Intel Xeon).", "Together these used 4.2 vCPU-hours."]}}